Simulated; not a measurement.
{"formula": "Fe9Ge", "space_group": "C2/m", "property": "relaxed structure and formation energy", "method": {"name": "r²SCAN", "program": "dft", "known_error": "On magnetic metals in our tests, it missed measured formation enthalpies by 0.08 eV per atom and volumes by 2% on average. Its competing phases and elements may have used one too. Put on one zero, their energies agreed within 0.13 meV per atom in nine of ten, but about one magnetic run in fifty ended in another state."}, "notes": ["A learned potential took the relaxation's first steps, and DFT finished it. No distortion of lower symmetry was looked for, except any that an order of spins or orbitals brings, so the crystal may be unstable against one.", "The hull is built from a list of measured and predicted phases of these elements, in the same method. Most of those were relaxed by a learned potential and then loosely by DFT, which in a few left the potential's cell as it was.", "In our tests the cohesive energies of 22 transition metals missed by 0.4 eV per atom on average, and a compound carries its elements' errors in proportion.", "The states at the Fermi level are averaged over about 0.1 eV.", "A label such as Fe1 counts that element's sites, in the structure's order.", "The formation energy is relative to ferromagnetic bcc Fe and diamond Ge.", "Our list of phases has no other structure of this formula, so none was compared.", "r²SCAN puts the magnetic metals Cr, Fe and Co too low in energy beside many of their compounds, so one that has been made can seem unstable, most of all where that element is among its competing phases. In our tests, the formation energies of CoSb, Co₂P, Zr₂Co, HfCo₂, FeGe, FeSi and Cr₃Si lay about 0.1 to 0.2 eV per atom above measured ones, but those of Pt's alloys with Cr or Fe (CrPt₃, FePt, FePt₃ and Fe₃Pt) lay about as far below.", "r²SCAN can give a metal moments that are too large, or that the real one lacks, and can choose the wrong order."], "values": {"formation_energy_eV_per_atom": -0.05, "energy_above_hull_meV_per_atom": 0, "cohesive_energy_eV_per_atom": 4.64, "band_gap_eV": 0.0, "states_at_fermi_level_per_eV_per_atom": 0.42, "unenhanced_sommerfeld_coefficient_mJ_per_K2_per_mol_of_atoms": 0.99, "density_g_per_cm3": 8.09, "volume_Å3_per_atom": 11.8, "magnetic_order": "ferromagnetic", "kind_of_order_is_decided_in_this_method": true, "net_moment_μB_per_formula_unit": 22.93, "dimensions_of_bonding": 3, "is_polar": false, "nearest_neighbours_Å": {"Fe–Fe": 2.45, "Fe–Ge": 2.49}, "neighbours": {"Fe1": "12 Fe (6 at 2.48, 4 at 2.86 and 2 at 2.89 Å) and 2 Ge at 2.49 Å", "Fe2": "13 Fe (8 at 2.45 to 2.50 and 5 at 2.87 to 2.89 Å) and 1 Ge at 2.86 Å", "Fe3": "13 Fe (7 at 2.48 to 2.50 and 6 at 2.81 to 2.90 Å) and 1 Ge at 2.52 Å", "Fe4": "12 Fe (6 at 2.45 to 2.50 and 6 at 2.81 to 2.97 Å) and 2 Ge at 2.51 Å", "Fe5": "12 Fe (8 at 2.48 to 2.50 and 4 at 2.88 to 2.89 Å) and 2 Ge at 2.84 Å", "Ge": "14 Fe (8 at 2.49 to 2.52 and 6 at 2.84 to 2.86 Å)"}, "lowest_mixture_of_other_formulas": [{"formula": "Fe15Ge", "space_group": "Cmmm", "share_of_atoms": 0.8, "formation_energy_eV_per_atom": -0.034, "structure_is_by_analogy": true}, {"formula": "Fe3Ge", "space_group": "Pm-3m", "share_of_atoms": 0.2, "formation_energy_eV_per_atom": -0.075, "structure_is_from": "the Materials Project"}], "energy_above_that_mixture_meV_per_atom": -8}, "measured": ["Measured on Fe0.9Ge0.1 (α solid solution, Im-3m): density 7.97 g/cm³ (heat treated at 1000 C)."], "structure": {"cell": {"a": 12.191, "b": 4.045, "c": 4.975, "beta": 105.83}, "sites": [["Fe", "2a", 0, 0, 0], ["Fe", "4i", 0.1991, 0, 0.3002], ["Fe", "4i", 0.2025, 0, 0.8045], ["Fe", "4i", 0.3975, 0, 0.6063], ["Fe", "4i", 0.4013, 0, 0.1068], ["Ge", "2c", 0, 0, 0.5]], "relaxed_in": "r²SCAN", "before_relaxation": {"source": "a guess, made by putting other elements into another crystal's structure, and relaxing or resizing it with learned potentials", "space_group": "C2/m", "cell": {"a": 12.199, "b": 4.047, "c": 4.986, "beta": 105.88}, "sites": [["Fe", "2a", 0, 0, 0], ["Fe", "4i", 0.1992, 0, 0.3009], ["Fe", "4i", 0.2033, 0, 0.8059], ["Fe", "4i", 0.3968, 0, 0.6074], ["Fe", "4i", 0.4016, 0, 0.1086], ["Ge", "2c", 0, 0, 0.5]]}}, "notes_on_the_results": {"notes": ["The relaxed crystal is itself among the listed phases, one built by analogy with a form of Fe₅Co₄Ge."]}, "run_times": {"relaxation_and_ground_state": ["The learned potential PET-OMat, first guess at the structure, which DFT may not use (10 atoms): 9 s on 4 vCPUs (AMD EPYC).", "r²SCAN single point, 2 runs (10 atoms): 11 s (392 k-points, light settings) and 13 s (100 k-points, spin-polarised) on 4 vCPUs (AMD EPYC).", "r²SCAN single point, 51 runs (spin-polarised): from 8 s (10 atoms, 392 k-points, light settings) to 61 s (40 atoms, 108 k-points, light settings) on 16 vCPUs, summing to 15 min.", "r²SCAN relaxation, 6 runs (spin-polarised): from 12 s (10 atoms, 336 k-points, 4 steps) to 48 s (10 atoms, 360 k-points, 20 steps) on 16 vCPUs (AMD EPYC), summing to 2.7 min.", "r²SCAN single point with band energies, 2 runs (10 atoms, 800 k-points, bands at 262 k-points, spin-polarised): 26 to 34 s each on 16 vCPUs (AMD EPYC).", "Together these used 5.1 vCPU-hours."]}}